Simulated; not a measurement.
{"property": "capture of carriers at a defect's level", "host": "β-Si₃N₄", "formula": "Si3N4", "space_group": "P6_3/m", "defect": "C on a site of Si next to a vacancy of Si", "symbol": "C_Si–v_Si", "level": "(+2/+1)", "series": ["Capture at the levels of C_Si–v_Si in β-Si₃N₄", "Capture at the (+2/+1) level of C_Si in β-Si₃N₄, alone and with a neighbouring defect", "Capture at the (+2/+1) level of v_Si in β-Si₃N₄, alone and with a neighbouring defect"], "method": "Every value is calculated by DFT, and not measured, in our plane-wave PAW DFT code. Each is under its method's name: the screened hybrid HSE06; DD-r²SCAN, which is r²SCAN with a share of 1/ε∞ = 0.248 of unscreened exact exchange; the middle-range hybrid HISS; or plain r²SCAN, whose gap is too narrow. The cell has 168 sites, on r²SCAN's lattice, with one mean-value k-point and smooth cutoffs centred on 480 eV (HSE06 and HISS) and 510 eV (DD-r²SCAN and r²SCAN). Each charge's start came from a search of many sites, shapes and spins in r²SCAN and HSE06, on an earlier build. HSE06 relaxed those starts. To find two states that a downhill path joins, one charge's structure is then given the other charge and relaxed. Each method relaxed both states at those spins, and followed each along the line through the minima, with closed shells kept unpolarised. Lower electronic states were searched for at both minima's structures, and not at the other points. The points take a looser SCF tolerance than the default, which moved a test's energy by under 0.2 meV. Where the carrier leaves its orbital on the defect, the difference of the two curves is extended as a straight line. Levels have Kumagai and Oba's correction (Phys. Rev. B 89, 195205), and count from that method's own band edges. The ions beyond the cell are added, as a second vibration that a point charge displaces, to the relaxation energies, Huang–Rhys factors, light, barriers and cross-sections. Cross-sections follow Alkauskas, Yan and Van de Walle (Phys. Rev. B 90, 075202), on each method's anharmonic curves. All take HSE06's electron–phonon coupling with the bands within 26 meV of the edge, uncorrected for the cell's charge, and a point charge's Sommerfeld factor at HSE06's harmonic mean mass. That analysis is by our own code. There is no spin–orbit coupling, dispersion term, vibrational entropy or narrowing of the gap by vibrations.", "lab_check": {"result": "This kind missed most of the marks that were set before it was compared with measurements. Only its levels passed. The figures are HSE06's, mostly for Si, Ge and GaN, and no gate oxide or silicon nitride was checked.", "levels": "Passed in HSE06 and DD-r²SCAN, and missed in the other two. 55 of 57 were found, and missed by 0.13 eV on average (10% of the gap), and by up to 0.67. DD-r²SCAN's missed by 0.13, HISS's by 0.18 and r²SCAN's by 0.28. Differences within a host missed by 0.14 eV, which is 90% of their mean size, though those over 0.2 eV had the right sign in 93% of pairs. The only three in oxides (Ga₂O₃ and ZnO) were all about 0.4 eV too shallow (34 to 71% of their depth). HSE06's gaps of GaN and AlN are 8% too narrow, and the other hybrids' 5 to 16% too wide. Oxides' gaps may be further off.", "relaxation_energies": "Missed. 20 were too large by 0.17 eV on average (53% of the measured mean), as an offset and not a factor, and the other hybrids' were larger still. In GaN about 0.07 eV of that comes from how the measured ones are defined. Changes within a host were good to 28%, and those over 0.1 eV had the right sign in 96% of pairs. Ten phonon energies were 37% too low, largely as they leave out the ions beyond the cell.", "light": "Missed. All 16 energies were too low, by 0.45 eV on average (17%; DD-r²SCAN's missed by 12% and HISS's by 11%) and by up to 1.3 in ZnO, though changes over 0.2 eV within a host all had the right sign. Ten widths in GaN were within 11% on average, but their order was unreliable.", "cross_sections": "Missed badly. 30 of 44 got a value. The 16 that release under three times their relaxation energy were off by a median factor of 10, and by up to 10⁵. The other 14 were off by a median factor of about 6,000, and by up to 10¹⁰ or more, nearly all too low, as were all 7 at attractive centres.", "barriers": "Missed. The cross-sections' own had a value for only 11, which missed by 0.02 eV on average, or as much as their size. Of the 16 classical barriers on the curves, 8 were under 0.1 eV, and the rest were 0.12 to 2.3 eV. So a high barrier or a small cross-section here doesn't show that the real capture is slow."}, "known_error": "A random sample, of 69 levels of 25 defects, was repeated in HSE06 in a cell about twice as large, at one k-point. In gaps over 2 eV the levels moved by 0.3% of the gap on average, the relaxation energies by 1.5% of their mean and the barriers by 5% of theirs. In narrower gaps those were 1.3%, 7% and 27%, the last mostly in a few cases. Cross-sections typically moved under twofold, but at worst by over 10⁵ (in Ge). By the later, fuller set of those repeats, about one in nine distances between the minima, and one in seven Huang–Rhys factors, moved by 10% or more. Searching 26 crossings in all coordinates changed their barriers by about 20% of their mean, and lowered 5 by over 0.1 eV. In a small cell, VASP's HSE06 repeated 172 sums of the two relaxation energies to 0.3% of their mean in the wider gaps, and to 0.5% in the narrower. In one more it ended in another electronic state, and was 55% higher. A barrier that rests on an extended curve is rough. Searching 61 defects again, with three times the random moves, found a lower state at 7 of their 183 stable charges (4%).", "definitions": "Q is the mass-weighted distance along the straight line from the higher charge's minimum (x = 0) to the lower's (x = 1). A charge's relaxation energy is its energy at the other's structure above its own minimum. Its phonon energy is from the cell's curvature along Q about that minimum, and its Huang–Rhys factor counts the phonons in its relaxation. A barrier on the curves is the least classical energy at which the two states meet, with the carrier at its band's edge. Tunnelling or a crossing off the line can make a real activation energy far lower, and a repulsive centre's field adds to it. Marcus's is (released − λ)²/4λ, for the mean relaxation energy λ, where the two are within twofold. A capture is inverted if it releases more than the final charge's relaxation energy. Light's energies are vertical ones, between the level and that band's edge. They're given where they lie in the gap and both charges keep the carrier on the defect, and don't show that it glows. A width is at half height, for a Gaussian. It takes one vibration along the line for all those in the cell, and so is narrower than they would give wherever soft and stiff ones both take part. A cross-section is for direct capture by many phonons alone, into one final structure, and is the coefficient over √(3kT/m), with the density-of-states mass. It leaves out capture through excited or hydrogen-like states, other vibrations, Auger capture and light, so a real one can be far larger. The carrier is taken to be in its band, though many oxides trap holes by themselves. A host's atom between the sites, with an empty site beside it, has sometimes just swung aside by about 1 Å, with its bonds whole. A small v is a vacancy.", "notes_with_values_in_HSE06_unless_they_name_another_method": ["Some of these results are doubtful; see the notes after them."], "band_gap_eV": {"HSE06": 5.77, "DD-r²SCAN": 6.95, "HISS": 6.62, "r²SCAN": 4.99}, "level_above_valence_band_eV": {"HSE06": 0.13, "DD-r²SCAN": 0.52, "HISS": 0.47, "r²SCAN": -0.45}, "distance_between_the_minima_u½Å": {"HSE06": 1.54, "DD-r²SCAN": 1.54, "HISS": 1.56, "r²SCAN": 1.43}, "longest_move_of_an_atom_Å": {"HSE06": 0.12, "DD-r²SCAN": 0.12, "HISS": 0.12, "r²SCAN": 0.1}, "part_of_each_relaxation_energy_from_ions_beyond_the_cell_eV": 0.21, "states": [{"charge": 2, "net_spin_μB": 2, "structure_in_HSE06": "One C lies 0.77 Å from a 4-fold site of Si, with 3 N at 1.28 to 1.42 Å. A 4-fold site of Si is empty, 3.08 Å from the C. Of the host's other atoms, these have drawn together: N–N from 2.91 to 1.24 Å.", "relaxation_is_a_rough_one_from_an_extended_curve_in": "DD-r²SCAN", "relaxation_energy_eV": {"DD-r²SCAN": 1.22, "HISS": 1.3, "r²SCAN": 0.42}, "phonon_energy_meV": {"HSE06": 60, "DD-r²SCAN": 63, "HISS": 64, "r²SCAN": 55}, "Huang_Rhys_factor": {"HSE06": 14.0, "DD-r²SCAN": 18.0, "HISS": 19.0, "r²SCAN": 5.4}}, {"charge": 1, "net_spin_μB": 3, "structure_in_HSE06": "One C lies 0.79 Å from a 4-fold site of Si, with 3 N at 1.28 to 1.43 Å. A 4-fold site of Si is empty, 3.08 Å from the C. Of the host's other atoms, these have drawn together: N–N from 2.91 to 1.37 Å.", "relaxation_energy_eV": {"HSE06": 1.32, "DD-r²SCAN": 1.4, "HISS": 1.47, "r²SCAN": 1.14}, "phonon_energy_meV": {"HSE06": 63, "DD-r²SCAN": 65, "HISS": 66, "r²SCAN": 61}, "Huang_Rhys_factor": {"HSE06": 19.0, "DD-r²SCAN": 20.0, "HISS": 21.0, "r²SCAN": 17.0}}], "electron_capture": {"reaction": "C_Si–v_Si(+2) + e⁻ → C_Si–v_Si(+1)", "centre": "attractive", "energy_released_eV": {"HSE06": 5.64, "DD-r²SCAN": 6.43, "HISS": 6.16, "r²SCAN": 5.43}, "barrier_rests_on_an_extended_curve_in": "HSE06 and DD-r²SCAN", "barrier_on_the_curves_eV": {"HSE06": "over 2.5", "DD-r²SCAN": "over 2.5", "HISS": "over 2.5", "r²SCAN": "over 2.5"}, "emitted_light_eV": {"HSE06": 4.32, "DD-r²SCAN": 5.03, "HISS": 4.69, "r²SCAN": 4.3}, "its_width_at_0_K_eV": {"HSE06": 0.75, "DD-r²SCAN": 0.77, "HISS": 0.79, "r²SCAN": 0.72}, "doubts_on_the_cross_section": "In HSE06 the capture releases over three times its relaxation energy, where one vibration gives far too little, and other routes usually take over. The coupling is that of one of several orbitals of nearly the same energy, so the carrier's own may differ. An attractive centre often captures much faster through its hydrogen-like states.", "direct_multiphonon_cross_section_at_300_K_cm²": {"HSE06": "under 1e-24", "DD-r²SCAN": "under 1e-24", "HISS": "under 1e-24", "r²SCAN": "under 1e-24"}, "in_HSE06": {"coupling_eV_per_u½Å": 0.0042, "coupling_taken_at": "C_Si–v_Si(+1)", "Sommerfeld_factor_at_300_K": 29.0}}, "hole_capture": {"reaction": "C_Si–v_Si(+1) + h⁺ → C_Si–v_Si(+2)", "centre": "repulsive", "energy_released_eV": {"HSE06": 0.13, "DD-r²SCAN": 0.52, "HISS": 0.47, "r²SCAN": -0.45}, "absorbed_light_that_frees_the_carrier_eV": {"HSE06": 1.45, "DD-r²SCAN": 1.92, "HISS": 1.94, "r²SCAN": 0.69}, "direct_multiphonon_cross_section_at_300_K_cm²": {"HSE06": 9.1e-24, "DD-r²SCAN": 1.4e-21, "HISS": 3.9e-22, "r²SCAN": "under 1e-24"}, "its_range_among_the_hybrids_in_decades": 2.2, "in_HSE06": {"coupling_eV_per_u½Å": 0.0075, "coupling_taken_at": "C_Si–v_Si(+2)", "Sommerfeld_factor_at_300_K": 0.00019, "coefficient_at_300_K_cm³_per_s": 1.1e-16, "cross_section_cm²": {"150 K": "under 1e-24", "450 K": 1.8e-22}, "its_activation_energy_near_300_K_eV": 0.2}}, "agreement_between_methods": {"the_level_lies": {"in the gap's lower half": "HSE06, DD-r²SCAN and HISS", "outside the gap": "r²SCAN"}, "the_lower_barrier_on_the_curves_is": {"the hole's": "HSE06, DD-r²SCAN, HISS and r²SCAN"}, "the_electron's_capture_is": {"inverted": "HSE06, DD-r²SCAN, HISS and r²SCAN"}, "the_hole's_capture_is": {"not inverted": "HSE06, DD-r²SCAN, HISS and r²SCAN"}, "range_of_λ_among_the_hybrids_as_percent_of_its_mean": 20}, "atoms_in_HSE06": {"orbital_that_takes_the_carrier": "By Löwdin's projections at x = 0.5 and one k-point, which can make like atoms differ, it has 40% on N6 (mostly p), 40% on N7 (mostly p), 5% on N10 (mostly p) and 5% on N9 (mostly p), and 3% on the half of the atoms that is furthest from the defect.", "bonds_and_near_distances_that_change_most_Å_from_+2_to_+1": ["Si4–N7 1.976 → 1.849", "N7–N6 1.245 → 1.368", "Si2–N6 1.974 → 1.852", "Si3–N7 1.946 → 1.842", "Si1–N6 1.928 → 1.838", "N6–N4 3.735 → 3.676", "N6–N5 3.182 → 3.136", "Si3–N8 1.691 → 1.720", "N1–N4 3.411 → 3.432"], "columns": "atom | place at x = 0, in Å from the defect's middle | move to x = 1, in Å | moments at x = 0 and 1, in μB | Bader charges likewise", "nearest_atoms": ["C1 | -0.34 0.18 1.49 | -0.01 0.01 -0.01 | 0.00 0.01 | 1.53 1.54", "N1 | -0.10 0.75 0.37 | -0.04 0.02 0.00 | 0.04 0.04 | -1.69 -1.70", "N2 | -1.02 -1.06 1.50 | -0.01 0.01 0.00 | 0.00 0.00 | -1.90 -1.90", "N3 | 0.04 0.73 2.75 | 0.00 0.00 0.00 | 0.00 0.00 | -1.89 -1.89", "N4 | 0.28 0.80 -3.02 | -0.04 0.01 -0.02 | 0.74 0.74 | -1.65 -1.66", "N5 | -1.00 -1.42 -1.49 | -0.02 0.01 -0.01 | 0.70 0.70 | -1.68 -1.68", "N6 | 2.07 -1.48 -0.67 | -0.05 0.06 -0.06 | 0.00 0.41 | -0.85 -1.20", "N7 | 2.07 -1.48 0.57 | -0.05 0.05 0.07 | 0.00 0.38 | -0.85 -1.23", "Si1 | 1.48 -3.15 -1.45 | 0.04 0.10 0.03 | 0.00 0.02 | 3.16 3.17", "Si2 | 3.55 -0.43 -1.45 | -0.10 -0.06 0.02 | 0.00 0.03 | 3.15 3.17", "Si3 | 1.50 -3.17 1.36 | 0.04 0.10 -0.02 | 0.00 0.02 | 3.15 3.17", "Si4 | 3.56 -0.43 1.35 | -0.10 -0.06 -0.02 | 0.00 0.03 | 3.15 3.17", "N8 | 0.70 -3.43 2.82 | 0.01 0.03 -0.02 | 0.00 0.00 | -2.38 -2.38", "N9 | 3.12 -3.66 -1.50 | 0.00 -0.04 0.00 | 0.00 0.03 | -2.34 -2.38", "N10 | 3.13 -3.66 1.40 | 0.00 -0.05 0.01 | 0.00 0.03 | -2.34 -2.38"]}, "curves_in_HSE06": {"columns": "x | Q in u½Å | the cell's energy in eV above its own minimum, of C_Si–v_Si(+2) | of C_Si–v_Si(+1). Brackets mark a point that the curve leaves out, as one charge's electrons are changing their state there or before it, and a dash one that wasn't obtained.", "points": ["-1.47 | -2.25 | 2.625 | (6.605)", "-1.11 | -1.70 | 1.419 | 5.067", "-0.74 | -1.14 | 0.616 | 3.445", "-0.38 | -0.58 | 0.152 | 2.132", "0.00 | 0.00 | 0.000 | 1.116", "0.25 | 0.38 | 0.062 | 0.627", "0.50 | 0.77 | 0.241 | 0.278", "0.75 | 1.15 | 0.524 | 0.070", "1.00 | 1.54 | 0.727 | 0.000", "1.35 | 2.08 | 0.856 | 0.140", "1.73 | 2.66 | 1.300 | 0.600", "2.12 | 3.26 | 2.085 | 1.395", "2.54 | 3.90 | (3.081) | 2.321"]}, "host_crystal": {"primitive_cell_Å": ["0.0000 0.0000 -2.9061", "3.8027 -6.5865 0.0000", "-7.6055 0.0000 0.0000"], "supercell_matrix": [[0, 2, 1], [0, 1, -1], [-4, -1, 0]], "nearest_image_Å": 13.2, "means_over_directions_in_r²SCAN": {"optical_permittivity": 4.02, "static_permittivity": 7.75, "mean_longitudinal_optical_phonon_meV": 130}, "masses_of_one_band_and_valley_in_HSE06": {"electron": {"density_of_states": 0.71, "harmonic_mean": 0.47}, "hole": {"density_of_states": 1.0, "harmonic_mean": 0.96}}}, "notes_on_the_results": {"notes_with_values_in_HSE06_unless_they_name_another_method": ["The search for starts, in HSE06 or r²SCAN, met a state well under its own lowest C_Si–v_Si(+2), at this charge or another, in which the host had rearranged further or another defect had formed. That state wasn't taken as a start.", "The search for starts, in HSE06 or r²SCAN, met a state well under its own lowest C_Si–v_Si(+1), at this charge or another, in which the host had rearranged further or another defect had formed. That state wasn't taken as a start.", "In the search for starts C_Si–v_Si(+1) had another spin within 0.1 eV, so its spin is undecided.", "At the other charge's structure C_Si–v_Si(+1) has a lower electronic state than the one whose values are given: by 0.20 eV in HSE06 (net spin 1 μB) and 0.27 eV in r²SCAN (net spin 1.8 μB).", "In r²SCAN the level lies outside the gap, so one of the two charges would give up its carrier to a band."]}, "run_times": ["HSE06 relaxation and search for lower electronic states in our DFT code, 3 runs (167 atoms): 30 to 48 s each on one H100.", "HSE06 in our DFT code: both charges' relaxations, the points of both curves, and the searches for lower electronic states (167 atoms): 260 s on one H100.", "HSE06 relaxation of the perfect supercell, and band edges in the primitive cell, in our DFT code (168 atoms): 27 s on one H200.", "HSE06 electron–phonon couplings with the band edges in our DFT code (167 atoms): 134 s on one H100.", "DD-r²SCAN in our DFT code: both charges' relaxations, the points of both curves, and the searches for lower electronic states (167 atoms): 349 s on one H100.", "DD-r²SCAN relaxation of the perfect supercell, and band edges in the primitive cell, in our DFT code (168 atoms): 17 s on one H200.", "HISS in our DFT code: both charges' relaxations, the points of both curves, and the searches for lower electronic states (167 atoms): 449 s on one H100.", "HISS relaxation of the perfect supercell, and band edges in the primitive cell, in our DFT code (168 atoms): 37 s on one H200.", "r²SCAN in our DFT code: both charges' relaxations, the points of both curves, and the searches for lower electronic states (167 atoms): 1,139 s on 32 vCPUs (AMD EPYC 9755).", "r²SCAN relaxation of the perfect supercell, and band edges in the primitive cell, in our DFT code (168 atoms): 12 s on 32 vCPUs (AMD EPYC)."]}